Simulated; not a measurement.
{"title": "Ga(C₂H₅)₂* → GaC₂H₅* + H* + C₂H₄(g), at the two atoms of one dimer (Si–Ga(C₂H₅)₂ and Si–H) on Si(001)-2×1", "sort": "β-hydride elimination", "process": "epitaxy on Si from the vapour, or its doping, pretreatment or contamination", "equation": "Ga(C₂H₅)₂* → GaC₂H₅* + H* + C₂H₄(g)", "surface": "Si(001)-2×1: rows of dimers, eight to a cell. It is clean but for the reacting site. The site is the two atoms of one dimer (Si and Si), of which the first bears Ga(C₂H₅)₂ and the second H. In the equation, * marks a group on the surface.", "series": [{"series": "β-hydride elimination, as the reaction changes (crystal: Si; face: (001)-2×1; cover of the other sites: none; site: the two atoms of one dimer; other atom's group: H)", "what_changes": "the reaction", "here": "Ga(C₂H₅)₂* → GaC₂H₅* + H* + C₂H₄(g), at the two atoms of one dimer (Si–Ga(C₂H₅)₂ and Si–H)"}, {"series": "β-hydride elimination, as the crystal changes (reaction: Ga(C₂H₅)₂* → GaC₂H₅* + H* + C₂H₄(g); face: (001)-2×1; cover of the other sites: none; site: the two atoms of one dimer; other atom's group: H)", "what_changes": "the crystal", "here": "Si, at the two atoms of one dimer (Si–Ga(C₂H₅)₂ and Si–H)"}, {"series": "β-hydride elimination, as the top layers change (reaction: Ga(C₂H₅)₂* → GaC₂H₅* + H* + C₂H₄(g); crystal: Si; face: (001)-2×1; cover of the other sites: none; site: the two atoms of one dimer; other atom's group: H)", "what_changes": "the top layers", "here": "the crystal's own, at the two atoms of one dimer (Si–Ga(C₂H₅)₂ and Si–H)"}], "method": {"slab": "The slab has 7 atomic layers, and was built at the bulk's r²SCAN+rVV10 lattice constants. Its lowest two layers are held, as is the underside's ending of H. The top's reconstruction and cover were chosen, and weren't tested against others. For this record DFT relaxed all but the 64 held atoms of the slab's 160 (GaSi₁₁₂C₄H₄₃), in a periodic cell of 15.37 by 15.37 Å at 90° (2.36 nm²) that is 27.5 Å high.", "dft": "Plane-wave PAW DFT in our DFT code, with a cutoff of 510 eV (around which the plane waves fade out), the single k-point (0.25, 0.25), Gaussian smearing of 0.02 eV and a dipole correction. Each gas is one molecule in a box, at the same cutoff. Structures were converged on r²SCAN+rVV10's own forces, to 0.03 eV/Å unless a doubt says otherwise, by our optimiser, in which a learned potential only chooses the next point. Each energy is then a single point with a search for lower electronic states, magnetic ones included. The values in HSE06-D3(BJ), rev-vdW-DF2 and RPBE are such single points on r²SCAN+rVV10's structures, and not those methods' own minima or saddles. RPBE has no dispersion term, so can put a state that dispersion binds, as it does a large adsorbed molecule, far too high.", "search": "Paths were searched with the potential PET-MAD (PET-MAD-S 1.6, learned from r²SCAN without spin), with D3(BJ) added. From 6 choices of reacting atoms it relaxed 112 poses with the bonds half made, tried to climb from 16 of them to saddles, and drove the bonds from 10 other starts, and found 9 paths, repeats included. The choices were of these sorts: the group's β H atom goes to a surface Si atom that is two bonds from its site; the group's β H atom goes to a surface Si atom that is three or more bonds from its site. 3 of the lowest paths were then tried in DFT. The record gives one that runs downhill from the gas if there is one, and otherwise the lowest, preferring those without side reactions. Each saddle has a negative curvature in DFT, and was followed down on both sides. A lower path, or another reaction altogether, may exist.", "zero_point_terms": "They are harmonic, from the vibrations of 16 atoms at and around the reacting bonds, with all the others held. Each is for r²SCAN+rVV10's own states, and needn't suit a method whose value is between others.", "warnings": "The optimiser's points go through the program's interface for dynamics, which can warn of a trajectory's energy whenever the search jumps to an unrelated structure. A real change of electronic state at a given structure shows against its single point, and is then listed as a doubt."}, "known_errors": ["Too few measurements were found to check this sort of step. Against 2 barriers to ethylene's leaving from ethyl groups on Si(001), with and without Ge, with zero-point terms added and the lowest of our mechanisms for each, r²SCAN+rVV10 was off by 0.06 eV on average (3% of their mean size), and too high in 1. On the same structures the error was 0.17 eV (9%) in HSE06-D3(BJ), 0.16 eV (8%) in rev-vdW-DF2, 0.59 eV (31%) in RPBE. Both references rest on desorption peaks with an assumed prefactor, and are uncertain by about 15%.", "In 94 random steps of this kind, a second search with two to four times the tries found a path more than 0.1 eV lower, or one with no barrier, in 6, where barriers averaged 1.0 eV. Six slower ones hadn't ended, and neither search can find a mechanism that wasn't among its routes.", "On our structures, mostly of non-metals, VASP's single points repeated 133 of r²SCAN+rVV10's barriers to 0.008 eV on average (1% of their mean size), and 159 reaction energies to 0.012 eV (1%). A finer k-mesh moved such values by under 0.01 eV on average (under 1%), and by 0.17 eV at most.", "Energies are electronic ones, extrapolated to no smearing, with no zero-point, thermal or entropy terms and no spin–orbit coupling. They hold for this slab and coverage, and the slab's size wasn't varied for this case."], "doubts": ["Some of these results are doubtful; see the notes after them."], "reacting_bonds": {"site_and_mechanism": "the group's β H atom goes to a surface Si atom that is three or more bonds from its site", "bonds_to_form": ["H157–Si8"], "bonds_to_break": ["C155–H157"], "bonds_free_to_break_or_stay": ["Ga146–C155", "Ga146–C154"]}, "outcome": "One saddle was found on the path.", "values": [{"quantity": "barrier", "definition": "The energy of the saddle less that of the surface before the step.", "eV": {"r²SCAN+rVV10": 0.42, "HSE06-D3(BJ)": 0.59, "rev-vdW-DF2": 0.45, "RPBE": 0.41}, "agreement": "The slab's 3 methods with dispersion span 0.17 eV, or 40% of r²SCAN+rVV10's value.", "zero_point_term_to_add_eV": {"r²SCAN+rVV10": -0.13}}, {"quantity": "reverse barrier", "definition": "The energy of the saddle less that of the path's end.", "eV": {"r²SCAN+rVV10": 0.77, "HSE06-D3(BJ)": 0.85, "rev-vdW-DF2": 0.72, "RPBE": 0.74}, "agreement": "The slab's 3 methods with dispersion span 0.13 eV, or 17% of r²SCAN+rVV10's value.", "zero_point_term_to_add_eV": {"r²SCAN+rVV10": -0.05}}, {"quantity": "reaction energy", "definition": "The energy of the products apart less that of the surface before the step. It's negative where the step releases energy. The surface after was relaxed from this path's end, and may not be in its lowest form.", "eV": {"r²SCAN+rVV10": 0.11, "HSE06-D3(BJ)": 0.2, "rev-vdW-DF2": 0.1, "RPBE": -0.32}, "agreement": "The slab's 3 methods with dispersion agree on the sign, and span 0.10 eV, or 91% of r²SCAN+rVV10's value. RPBE, without dispersion, has the opposite sign to r²SCAN+rVV10.", "zero_point_term_to_add_eV": {"r²SCAN+rVV10": -0.14}}, {"quantity": "reaction energy before anything leaves", "definition": "The energy of the path's end less that of the surface before the step.", "eV": {"r²SCAN+rVV10": -0.34, "HSE06-D3(BJ)": -0.26, "rev-vdW-DF2": -0.27, "RPBE": -0.33}, "agreement": "The slab's 3 methods with dispersion agree on the sign, and span 0.08 eV, or 24% of r²SCAN+rVV10's value. RPBE, without dispersion, has the same sign as r²SCAN+rVV10.", "zero_point_term_to_add_eV": {"r²SCAN+rVV10": -0.08}}, {"quantity": "desorption energy of what leaves", "definition": "The energy of the products apart less that of the path's end. It includes the surface's relaxation afterwards, and no barrier to it was searched for.", "eV": {"r²SCAN+rVV10": 0.45, "HSE06-D3(BJ)": 0.46, "rev-vdW-DF2": 0.36, "RPBE": 0.01}, "agreement": "The slab's 3 methods with dispersion agree on the sign, and span 0.10 eV, or 22% of r²SCAN+rVV10's value.", "zero_point_term_to_add_eV": {"r²SCAN+rVV10": -0.07}}], "rate_constants": {"about": "log₁₀ of rates in s⁻¹ over one saddle at one site, by harmonic transition-state theory. Each takes its method's energies, and r²SCAN+rVV10's quantum vibrations of the atoms that the zero-point terms cover, with those under 50 cm⁻¹ raised to that. The spread is that of the methods with dispersion. It isn't the whole error, since tunnelling, other paths, anharmonic motion and the other atoms' entropy are left out. None is given where a barrier is too low for the theory, or from a molecule that the method binds by under 3kT. They haven't been checked against measurements, and aren't rates of growth or etching.", "tables": [{"of": "From the surface before the step over the saddle.", "rates": [{"celsius": 400, "log10_per_second": {"r²SCAN+rVV10": 10.0, "HSE06-D3(BJ)": 8.7, "rev-vdW-DF2": 9.8, "RPBE": 10.1}, "spread_in_decades": 1.3}, {"celsius": 600, "log10_per_second": {"r²SCAN+rVV10": 10.5, "HSE06-D3(BJ)": 9.6, "rev-vdW-DF2": 10.4, "RPBE": 10.6}, "spread_in_decades": 0.9}, {"celsius": 800, "log10_per_second": {"r²SCAN+rVV10": 10.9, "HSE06-D3(BJ)": 10.1, "rev-vdW-DF2": 10.8, "RPBE": 11.0}, "spread_in_decades": 0.8}, {"celsius": 1000, "log10_per_second": {"r²SCAN+rVV10": 11.1, "HSE06-D3(BJ)": 10.5, "rev-vdW-DF2": 11.0, "RPBE": 11.2}, "spread_in_decades": 0.6}]}, {"of": "Backwards from the path's end over the saddle. The molecule can desorb instead, so this doesn't rank gases by how readily they react.", "rates": [{"celsius": 400, "log10_per_second": {"r²SCAN+rVV10": 6.6, "HSE06-D3(BJ)": 6.0, "rev-vdW-DF2": 7.0, "RPBE": null}, "spread_in_decades": 1.0}, {"celsius": 600, "log10_per_second": {"r²SCAN+rVV10": 7.9, "HSE06-D3(BJ)": 7.4, "rev-vdW-DF2": 8.1, "RPBE": null}, "spread_in_decades": 0.7}, {"celsius": 800, "log10_per_second": {"r²SCAN+rVV10": 8.6, "HSE06-D3(BJ)": 8.3, "rev-vdW-DF2": 8.9, "RPBE": null}, "spread_in_decades": 0.6}, {"celsius": 1000, "log10_per_second": {"r²SCAN+rVV10": 9.2, "HSE06-D3(BJ)": 8.9, "rev-vdW-DF2": null, "RPBE": null}}]}]}, "notes": ["A separate search over sites and conformers found no product of this equation alone that lies more than 0.05 eV below this path's.", "HSE06-D3(BJ)'s values are less sure, since the program warned of the surface before the step, the saddle, the path's end and the surface after the step (dispersion reference change)."], "states": {"about": "All of these are r²SCAN+rVV10's, unless a key names another method. An atom's number is its place in the cell, and a bonded neighbour is any atom within about 1.3 times the sum of the covalent radii, which at a saddle can be a mere contact. Energies count from the surface before the step, with any arriving gas far away. An imaginary wavenumber is from DFT's curvature along a direction that the optimiser's model gave, so its size is a lower limit. Stiff vibrations are the harmonic ones above 1300 cm⁻¹, of the atoms around the reacting bonds alone. Bader's charges are left out where their basins were doubtful, and on a slab with covalent bonds between like atoms, where their signs can mislead. Löwdin's are on another scale, and are too positive by the electrons that their orbitals miss, as their mean shows. A slab's gap and edges are those of the whole thin slab at its k-points, surface states and underside included, so they aren't the material's own. Those points omit Γ, so they can overstate even the slab's gap, and serve only to compare states. Where a molecule has no bound empty level, its LUMO is a state of its box. The dipole is the whole cell's, and is positive where its positive end is on top.", "in_order": [{"state": "the surface before the step", "is": "a minimum", "energy_eV": 0.0, "lengths_Å": {"H157–Si8": 3.28, "C155–H157": 1.09, "Ga146–C155": 3.01, "Ga146–C154": 1.99}, "bonded_neighbours_Å": {"Si8": "Si20 2.31, Si24 2.32, Si7 2.33", "Ga146": "C147 1.99, C154 1.99, Si11 2.57, Si7 2.64", "C154": "H159 1.09, H160 1.10, C155 1.52, Ga146 1.99", "C155": "H157 1.09, H156 1.09, H158 1.10, C154 1.52", "H157": "C155 1.09"}, "loewdin_charges_e": {"Si8": 0.25, "Ga146": 0.45, "C154": -0.53, "C155": -0.42, "H157": 0.18, "mean of all atoms": 0.04}, "gap_eV": {"r²SCAN+rVV10": 0.6, "HSE06-D3(BJ)": 0.99}, "band_edges_from_the_vacuum_eV": {"r²SCAN+rVV10": {"highest_filled": -5.13, "lowest_empty": -4.53}, "HSE06-D3(BJ)": {"highest_filled": -5.33, "lowest_empty": -4.35}}, "dipole_e_Å": -0.08}, {"state": "the path's start", "is": "a minimum", "energy_eV": 0.0, "lengths_Å": {"H157–Si8": 3.3, "C155–H157": 1.09, "Ga146–C155": 3.01, "Ga146–C154": 1.99}}, {"state": "the saddle", "is": "a saddle", "energy_eV": 0.42, "lengths_Å": {"H157–Si8": 1.62, "C155–H157": 1.52, "Ga146–C155": 3.27, "Ga146–C154": 2.26}, "angles_deg": {"C155–H157–Si8": 163}, "imaginary_wavenumber_per_cm": 594, "bonded_neighbours_Å": {"Si8": "H157 1.62, Si24 2.34, Si7 2.35, Si20 2.36", "Ga146": "C147 1.98, C154 2.26, Si7 2.48, Si11 2.53", "C154": "H160 1.09, H159 1.09, C155 1.40, Ga146 2.26", "C155": "H158 1.08, H156 1.08, C154 1.40", "H157": "Si8 1.62"}, "loewdin_charges_e": {"Si8": 0.17, "Ga146": 0.38, "C154": -0.44, "C155": -0.23, "H157": 0.0, "mean of all atoms": 0.04}, "gap_eV": {"r²SCAN+rVV10": 0.65, "HSE06-D3(BJ)": 1.03}, "dipole_e_Å": 0.28}, {"state": "the path's end", "is": "a minimum", "energy_eV": -0.34, "lengths_Å": {"H157–Si8": 1.5, "C155–H157": 3.17, "Ga146–C155": 2.57, "Ga146–C154": 2.61}, "bonded_neighbours_Å": {"Si8": "H157 1.50, Si24 2.35, Si20 2.36, Si7 2.40", "Ga146": "C147 1.98, Si7 2.49, Si11 2.49", "C154": "H160 1.08, H159 1.08, C155 1.34", "C155": "H156 1.08, H158 1.08, C154 1.34", "H157": "Si8 1.50"}, "loewdin_charges_e": {"Si8": 0.15, "Ga146": 0.34, "C154": -0.26, "C155": -0.25, "H157": -0.06, "mean of all atoms": 0.04}, "gap_eV": {"r²SCAN+rVV10": 0.64, "HSE06-D3(BJ)": 1.02}, "dipole_e_Å": 0.44}, {"state": "the surface after the step", "is": "a minimum", "lengths_Å": {"H157–Si8": 1.49}, "stiff_vibrations_per_cm": [1431, 2158, 2999, 3055], "bonded_neighbours_Å": {"Si8": "H157 1.49, Si24 2.34, Si20 2.36, Si7 2.40", "Ga146": "C147 1.97, Si7 2.45, Si11 2.45, Si23 2.87", "H157": "Si8 1.49"}, "loewdin_charges_e": {"Si8": 0.17, "Ga146": 0.35, "H157": -0.04, "mean of all atoms": 0.04}, "gap_eV": {"r²SCAN+rVV10": 0.65, "HSE06-D3(BJ)": 1.02}, "band_edges_from_the_vacuum_eV": {"r²SCAN+rVV10": {"highest_filled": -5.1, "lowest_empty": -4.46}, "HSE06-D3(BJ)": {"highest_filled": -5.26, "lowest_empty": -4.24}}, "dipole_e_Å": 0.03}, {"state": "the leaving gas", "is": "a molecule of C₂H₄", "stiff_vibrations_per_cm": [1385, 1472, 1684, 3121, 3138, 3196, 3225], "bonded_neighbours_Å": {"C154": "H160 1.08, H159 1.08, C155 1.32", "C155": "H158 1.08, H156 1.08, C154 1.32"}, "loewdin_charges_e": {"C154": -0.29, "C155": -0.29, "mean of all atoms": 0.04}, "homo_lumo_gap_eV": {"r²SCAN+rVV10": 6.24, "HSE06-D3(BJ)": 7.09}}]}, "structures": {"about": "Positions in Å of the reacting groups and the atoms that hold them, with the vacuum along +z. The slab is periodic in its plane, so two bonded atoms may be printed a cell apart. The minima and saddles are r²SCAN+rVV10's.", "the path's start": "Si7 8.32 3.96 15.08; Si8 10.58 3.82 14.52; Si11 8.33 7.55 15.12; Si20 11.45 1.79 13.83; Si24 11.44 5.81 13.69; Ga146 7.77 5.79 16.90; C147 5.80 5.61 17.13; C154 9.15 5.66 18.33; C155 10.41 4.87 18.00; H156 11.13 4.89 18.83; H157 10.18 3.82 17.80; H158 10.92 5.27 17.12; H159 9.40 6.69 18.59; H160 8.64 5.23 19.19", "the saddle": "Si7 8.35 3.98 14.95; Si8 10.69 3.88 14.85; Si11 8.37 7.54 15.07; Si20 11.40 1.86 13.85; Si24 11.43 5.78 13.70; Ga146 7.84 5.67 16.69; C147 6.12 5.61 17.67; C154 9.58 5.43 18.11; C155 10.79 4.80 17.81; H156 10.98 3.81 18.21; H157 10.90 4.19 16.42; H158 11.67 5.40 17.63; H159 9.61 6.51 18.23; H160 8.91 4.90 18.79", "the path's end": "Si7 8.43 4.01 15.03; Si8 10.82 3.87 14.96; Si11 8.35 7.54 15.04; Si20 11.39 1.88 13.82; Si24 11.44 5.76 13.71; Ga146 7.53 5.75 16.56; C147 5.71 5.50 17.31; C154 8.43 6.06 18.99; C155 9.36 5.37 18.32; H156 9.42 4.29 18.36; H157 11.38 3.92 16.34; H158 10.14 5.87 17.75; H159 8.40 7.14 18.96; H160 7.68 5.56 19.60"}, "notes_on_the_results": {"doubts": ["As relaxed, the surface differs from the surface as it was built and described: it has gained 1 Si–Ga bond.", "The search met a form of the surface 0.16 eV below the one that it began from, and energies count from the lower. A state that doesn't share that form may be too high by about as much."]}, "run_times": ["relaxations with the learned potential PET-MAD and D3(BJ) (160 atoms): 263 s on 8 vCPUs (AMD EPYC).", "r²SCAN+rVV10 relaxation in our DFT code, with the learned potential PET-MAD choosing the steps, 13 runs (154 to 160 atoms): 104 to 1,317 s each on 16 vCPUs (AMD EPYC, Intel Xeon).", "r²SCAN+rVV10 single point in our DFT code, with a search for lower electronic states, 16 runs (154 to 160 atoms): 125 to 754 s each on 16 vCPUs (AMD EPYC, Intel Xeon).", "search for the step's paths with the learned potential PET-MAD and D3(BJ) (160 atoms): 2,721 s on 16 vCPUs (AMD EPYC).", "r²SCAN+rVV10 search for saddles and their ends in our DFT code, with the learned potential PET-MAD choosing the steps (160 atoms): 2,106 s on 16 vCPUs (Intel Xeon).", "search for the lowest product with the learned potential PET-MAD and D3(BJ) (160 atoms): 523 s on 16 vCPUs (Intel Xeon).", "r²SCAN+rVV10 relaxation of a molecule in our DFT code, with the learned potential PET-MAD choosing the steps (6 atoms): 15 s on 8 vCPUs (AMD EPYC).", "r²SCAN+rVV10 single point of a molecule in our DFT code, with a search for lower electronic states (6 atoms): 21 s on 8 vCPUs (AMD EPYC).", "rev-vdW-DF2 single point of a molecule in our DFT code, with a search for lower electronic states (6 atoms): 11 s on 8 vCPUs (AMD EPYC).", "RPBE single point of a molecule in our DFT code, with a search for lower electronic states (6 atoms): 6 s on 8 vCPUs (AMD EPYC).", "HSE06-D3(BJ) single point of a molecule in our DFT code, with a search for lower electronic states (6 atoms): 13 s on 8 vCPUs (AMD EPYC).", "rev-vdW-DF2 single point in our DFT code, with a search for lower electronic states (160 atoms): 313 s on 16 vCPUs (Intel Xeon).", "RPBE single point in our DFT code, with a search for lower electronic states (160 atoms): 60 s on 16 vCPUs (AMD EPYC).", "HSE06-D3(BJ) single point in our DFT code, with a search for lower electronic states (160 atoms): 31 s on one H100.", "rev-vdW-DF2 single points on 3 structures in our DFT code, with a search for lower electronic states (160 atoms): 239 s on 16 vCPUs (AMD EPYC).", "RPBE single points on 3 structures in our DFT code, with a search for lower electronic states (160 atoms): 203 s on 16 vCPUs (AMD EPYC).", "HSE06-D3(BJ) single points on 3 structures in our DFT code, with a search for lower electronic states (160 atoms): 82 s on one H100.", "r²SCAN+rVV10 force constants by finite differences in our DFT code, 4 runs (154 to 160 atoms): 2,170 to 4,355 s each on 16 vCPUs (Intel Xeon).", "r²SCAN+rVV10 force constants by finite differences in our DFT code (6 atoms): 65 s on 8 vCPUs (AMD EPYC)."]}